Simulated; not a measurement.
{"formula": "Ni3Pt4In", "space_group": "Pmma", "property": "relaxed structure and formation energy", "method": {"name": "r²SCAN", "program": "our DFT code", "known_error": "On magnetic metals in our tests, it missed measured formation enthalpies by 0.08 eV per atom and volumes by 2% on average. Its competing phases and elements may have used any of our builds. Put on one zero, their energies agreed within 0.13 meV per atom in nine of ten, but about one magnetic run in fifty ended in another state."}, "notes": ["A learned potential took the relaxation's first steps, and DFT finished it. No distortion of lower symmetry was looked for, except any that an order of spins or orbitals brings, so the crystal may be unstable against one.", "The values with spin–orbit coupling rest on a further run, with no atom moved and the spins started along c. All the others leave it out. In our tests on six compounds, our DFT code and VASP differed by 0.01 eV per atom on average in the coupling's effect on the formation energy.", "The hull is built from a list of measured and predicted phases of these elements, in the same method. Most of those were relaxed by a learned potential and then loosely by DFT, which in a few left the potential's cell as it was.", "In our tests the cohesive energies of 22 transition metals missed by 0.4 eV per atom on average, and a compound carries its elements' errors in proportion.", "The states at the Fermi level are averaged over about 0.1 eV.", "A label such as Ni1 counts that element's sites, in the structure's order.", "The formation energy is relative to ferromagnetic fcc Ni, fcc Pt and tetragonal In.", "Our list of phases has no other structure of this formula, so none was compared.", "r²SCAN can give a metal moments that are too large, or that the real one lacks, and can choose the wrong order."], "values": {"formation_energy_eV_per_atom": -0.193, "energy_above_hull_meV_per_atom": 75, "cohesive_energy_eV_per_atom": 5.08, "band_gap_eV": 0.0, "states_at_fermi_level_per_eV_per_atom": 0.66, "unenhanced_sommerfeld_coefficient_mJ_per_K2_per_mol_of_atoms": 1.56, "density_g_per_cm3": 15.56, "volume_Å3_per_atom": 14.29, "magnetic_order": "ferromagnetic", "kind_of_order_is_decided_in_this_method": true, "net_moment_μB_per_formula_unit": 3.57, "formation_energy_with_spin_orbit_eV_per_atom": -0.174, "band_gap_with_spin_orbit_eV": 0.0, "states_at_fermi_level_with_spin_orbit_per_eV_per_atom": 0.73, "dimensions_of_bonding": 3, "is_polar": false, "nearest_neighbours_Å": {"Ni–Pt": 2.64, "Pt–In": 2.72}, "neighbours": {"Ni1": "8 Pt (4 at 2.65 and 4 at 2.68 Å), 2 Ni at 2.78 Å and 2 In at 2.80 Å [cuboctahedron]", "Ni2": "8 Pt (2 at 2.64, 4 at 2.67 and 2 at 2.68 Å) and 4 Ni (2 at 2.78 and 2 at 2.80 Å) [anticuboctahedron]", "Ni3": "8 Pt (2 at 2.65, 4 at 2.69 and 2 at 2.82 Å), 2 Ni at 2.80 Å and 2 In at 2.85 Å [anticuboctahedron]", "Pt1": "6 Ni (2 at 2.67, 2 at 2.68 and 2 at 2.69 Å), 4 Pt (1 at 2.72, 2 at 2.79 and 1 at 2.89 Å) and 2 In at 2.72 Å [cuboctahedron]", "Pt2": "6 Ni at 2.64 to 2.82 Å, 4 Pt (1 at 2.66, 2 at 2.79 and 1 at 2.95 Å) and 2 In at 2.72 Å [anticuboctahedron]", "In": "8 Pt at 2.72 Å and 4 Ni (2 at 2.80 and 2 at 2.85 Å) [cuboctahedron]"}, "lowest_mixture_of_other_formulas": [{"formula": "NiPt", "space_group": "P4/mmm", "share_of_atoms": 0.562, "formation_energy_eV_per_atom": -0.132, "structure_is_from": "the Materials Project"}, {"formula": "Pt3In2", "space_group": "P6_3/mmc", "share_of_atoms": 0.312, "formation_energy_eV_per_atom": -0.583, "structure_is_from": "the Materials Project"}, {"formula": "Ni3Pt", "space_group": "Pm-3m", "share_of_atoms": 0.125, "formation_energy_eV_per_atom": -0.09, "structure_is_from": "the Materials Project"}], "energy_above_that_mixture_meV_per_atom": 75}, "structure": {"cell": {"a": 8.843, "b": 5.605, "c": 4.614}, "sites": [["Ni", "2a", 0, 0, 0], ["Ni", "2e", 0.25, 0, 0.3648], ["Ni", "2f", 0.25, 0.5, 0.3913], ["Pt", "4h", 0, 0.2426, 0.5], ["Pt", "4k", 0.25, 0.2369, 0.8693], ["In", "2b", 0, 0.5, 0]], "relaxed_in": "r²SCAN", "before_relaxation": {"source": "a calculated one from the Alexandria database", "space_group": "Pmma", "cell": {"a": 8.911, "b": 5.617, "c": 4.666}, "sites": [["Ni", "2a", 0, 0, 0], ["Ni", "2e", 0.25, 0, 0.3489], ["Ni", "2f", 0.25, 0.5, 0.3808], ["Pt", "4h", 0, 0.2411, 0.5], ["Pt", "4k", 0.25, 0.2378, 0.8579], ["In", "2b", 0, 0.5, 0]]}}, "run_times": {"relaxation_and_ground_state": ["The learned potential PET-OMat, first guess at the structure, which DFT may not use (16 atoms): 14 s on 4 vCPUs (AMD EPYC).", "Our DFT code, r²SCAN single point, 3 runs (16 atoms): from 20 s (144 k-points, light settings) to 55 s (128 k-points, spin-polarised, light settings) on 4 vCPUs (Intel Xeon), summing to 1.9 min.", "Our DFT code, r²SCAN single point, 27 runs (spin-polarised): from 21 s (16 atoms, 144 k-points, light settings) to 3.1 min (32 atoms, 72 k-points, light settings) on 16 vCPUs, summing to 37 min.", "Our DFT code, r²SCAN relaxation, 2 runs (spin-polarised, 6 steps): 71 s (16 atoms, 180 k-points) and 2.2 min (32 atoms, 90 k-points) on 16 vCPUs (Intel Xeon).", "Our DFT code, r²SCAN single point with band energies (16 atoms, 384 k-points, bands at 188 k-points, spin-polarised): 1.8 min on 16 vCPUs (Intel Xeon).", "Our DFT code, r²SCAN single point with density of states (16 atoms, 108 k-points, 864-point k-mesh for the density of states, spin-polarised): 49 s on 16 vCPUs (Intel Xeon).", "Our DFT code, r²SCAN+SOC single point with density of states (16 atoms, 108 k-points, 864-point k-mesh for the density of states): 3.6 min on 16 vCPUs (Intel Xeon).", "Together these used 12 vCPU-hours."]}}